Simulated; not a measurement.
{"reaction": "SiMe3(SiH3) → SiMe3 + SiH3", "what": "Loss of SiH3 from trimethyl(silyl)silane as a radical, in the gas", "ligands": {"Me": "methyl", "SiH3": "silyl"}, "about": "Each species is calculated as one uncharged molecule in vacuum, in its lowest form found, whatever its form in a real solid, liquid or vapour. Molecules are chosen to fill series, and some have never been made.", "series": ["Loss of SiH3 from MMe3(SiH3) as a radical, in the gas", "Loss of X from SiMe3X as a radical, in the gas", "Loss of SiH3 from Si(SiH3)Z3 as a radical, in the gas"], "method": {"program": "The DFT code, in Gaussian basis sets, with all electrons and scalar relativity (X2C).", "structures": "Shapes, conformers and spins were searched with the learned potential OrbMol-v2. The lowest few of each spin were then relaxed in PBE0-D3(BJ), which also gave the harmonic vibrations. That used x2c-TZVPPall on C and H, and the energies' basis on other atoms.", "energies": "Single points on those structures, each with a search for lower electronic states, in x2c-TZVPPall (quadruple zeta from K on) with added diffuse functions, and with no counterpoise correction. Open shells are unrestricted, and so is a singlet where that lowers it. Each species has the spin that is lowest in ωB97M-V, which is the main method. ωB97M(2) is a double hybrid.", "CCSD(T)": "On restricted Hartree–Fock orbitals, in x2c-TZVPPall, plus MP2's change on going to x2c-QZVPPall with added diffuse functions. Hf to Hg instead have cc-pwCVTZ-PP and cc-pwCVQZ-PP, with core potentials. The valence is correlated, with any shells just under it, and the rest is frozen. It isn't extrapolated to a complete basis.", "thermal_terms": "An ideal gas at 1 bar, of rigid rotors with PBE0-D3(BJ)'s unscaled harmonic vibrations. The entropy of modes under about 100 cm⁻¹ is damped by Grimme's formula. Only one conformer counts, so entropies and free energies of floppy molecules are rough. All the methods share these terms, and the spin–orbit shift.", "charges_and_bond_orders": "Intrinsic charges and spin populations come from the DFT code's own form of intrinsic atomic orbitals, and bond orders are Wiberg–Mayer indices in similar orbitals.", "spin_orbit_coupling": "Only degenerate radicals' first-order lowering is counted, from their PBE0 orbitals, or for a free atom from the DFT code's built-in PBE atom."}, "check_against_measurements": "On 36 measured main-group bond enthalpies (nearly all to H, halogens or alkyls, and none of them to Ga or In), ωB97M-V is off by a mean of 10 kJ/mol (3.1%), and passes the marks that were set beforehand. Its changes between like molecules are 18% off, and 40 of the 40 clear ones have the right sign. The other methods' mean errors are PBE0-D3(BJ) 4.7% on 39, r²SCAN-D4 5.4% on 39, ωB97M(2) 3.3%, CCSD(T) 3.3% on 38. Cases that the two ωB97M functionals were probably fitted to don't count for those.", "check_of_the_search": "Of 139 random reactions that were searched again, with 2.5 times the effort and other random starts, 0 of 263 species and 2 of 32 saddles came out over 4 kJ/mol lower. The largest fall in a barrier was 41 kJ/mol (13%). The reaction enthalpies moved by a mean of 0.1 kJ/mol (0.04%). That leaves out 1 whose repeat hadn't ended.", "products_less_reactants": {"enthalpy_at_298_K_kJ_per_mol": {"ωB97M-V": 333.3, "PBE0-D3(BJ)": 317.0, "r²SCAN-D4": 303.3, "ωB97M(2)": 329.4, "CCSD(T)": 325.8}, "agreement": "The 5 values agree on its sign. They span 30 kJ/mol, or 9% of ωB97M-V's.", "its_parts_kJ_per_mol": {"ωB97M-V electronic energy": 343.0, "spin–orbit shift": 0.0, "PBE0-D3(BJ) zero-point energy": -12.5, "heating to 298 K": 2.8}, "PBE0-D3(BJ)_entropy_at_298_K_J_per_mol_K": 163, "ωB97M-V_Gibbs_energy_at_1_bar_kJ_per_mol": {"298 K": 285, "500 K": 251, "700 K": 219}, "D3(BJ)_dispersion's_part_of_PBE0's_value_kJ_per_mol": 9.9}, "the_broken_bond_in_PBE0-D3(BJ)": {"ligand": "SiH3", "distances_Å": {"Si–Si": 2.347}, "bond_order": 0.94, "relaxed_force_constant_N_per_m": 164, "ligand's_intrinsic_charge_e": -0.08, "electronic_energy_to_part_the_unrelaxed_fragments_kJ_per_mol": 328, "their_relaxation_afterwards_kJ_per_mol": {"the rest": 0, "the ligand": -3}}, "ceilings_on_the_rate": {"method": "A rough ceiling, as no path was searched: the equilibrium constant, times the rate at which the two products would rejoin if every collision of hard spheres 5 Å across did so, and at most kT/h. A barrier to rejoining, a change of spin or the need to line up makes the real rate lower, perhaps by powers of ten. It's the forward rate alone, in the high-pressure limit, so a small molecule at a reactor's pressure can be far slower, and a surface far faster. The rates aren't checked against measurements, and an error of 10 kJ/mol changes one 8-fold at 300 °C. The methods share their entropies, whose error can be tenfold too, and isn't in the spread.", "200 °C": {"log10_of_the_rate_per_s": {"ωB97M-V": -18.3, "PBE0-D3(BJ)": -16.5, "r²SCAN-D4": -15.0, "ωB97M(2)": -17.9, "CCSD(T)": -17.5}, "spread_across_methods_in_powers_of_ten": 3.3, "in_ωB97M-V": {"set_by": "the products' parting", "ΔH_kJ_per_mol": 332, "log10_of_the_prefactor_of_exp(−ΔH/RT)_per_s": 18.3}}, "300 °C": {"log10_of_the_rate_per_s": {"ωB97M-V": -11.9, "PBE0-D3(BJ)": -10.5, "r²SCAN-D4": -9.2, "ωB97M(2)": -11.6, "CCSD(T)": -11.3}, "spread_across_methods_in_powers_of_ten": 2.7, "in_ωB97M-V": {"set_by": "the products' parting", "ΔH_kJ_per_mol": 331, "log10_of_the_prefactor_of_exp(−ΔH/RT)_per_s": 18.2}}, "400 °C": {"log10_of_the_rate_per_s": {"ωB97M-V": -7.5, "PBE0-D3(BJ)": -6.2, "r²SCAN-D4": -5.1, "ωB97M(2)": -7.2, "CCSD(T)": -6.9}, "spread_across_methods_in_powers_of_ten": 2.3, "in_ωB97M-V": {"set_by": "the products' parting", "ΔH_kJ_per_mol": 329, "log10_of_the_prefactor_of_exp(−ΔH/RT)_per_s": 18.1}}}, "species": [{"species": "SiMe3(SiH3)", "name": "trimethyl(silyl)silane", "formula": "C3H12Si2", "spin": "singlet", "starts_relaxed": {"by the learned potential": 16, "by DFT, until clearly higher": 1}, "in_PBE0-D3(BJ)": {"bonds_to_the_centre": [{"ligand": "Me", "count": 3, "distances_Å": {"Si–C": 1.878}, "bond_order": 0.92, "relaxed_force_constant_N_per_m": 278, "ligand's_intrinsic_charge_e": -0.28}, {"ligand": "SiH3", "count": 1, "distances_Å": {"Si–Si": 2.347}, "bond_order": 0.94, "relaxed_force_constant_N_per_m": 164, "ligand's_intrinsic_charge_e": -0.08}], "angles_degrees": {"C–Si–C": [110], "C–Si–Si": [109]}, "centre's_charge_e": {"intrinsic": 0.9}, "dipole_moment_D": 1.29, "highest_filled_level_eV": -7.51, "orbital_gap_eV": 7.21, "zero_point_energy_kJ_per_mol": 355.3, "entropy_at_298_K_J_per_mol_K": 391, "strongest_harmonic_infrared_bands_[cm⁻¹,km/mol]": [[840, 366], [858, 91], [940, 91], [2186, 72], [2195, 211]], "atoms_Å": "Si 0.000 0.000 0.000; C -0.480 -1.787 0.321; H 0.398 -2.401 0.531; H -1.150 -1.852 1.182; H -0.995 -2.220 -0.539; C 0.885 0.699 1.501; H 1.178 1.738 1.341; H 1.786 0.127 1.732; H 0.232 0.665 2.378; C -1.538 1.016 -0.360; H -2.071 0.632 -1.232; H -2.221 0.986 0.492; H -1.286 2.060 -0.553; Si 1.437 0.094 -1.854; H 0.782 -0.449 -3.078; H 1.849 1.496 -2.149; H 2.678 -0.699 -1.621"}}, {"species": "SiMe3", "name": "trimethylsilicon", "formula": "C3H9Si", "spin": "doublet", "⟨S²⟩_in_ωB97M-V": 0.751, "starts_relaxed": {"by the learned potential": 16, "by DFT, until clearly higher": 1}, "in_PBE0-D3(BJ)": {"bonds_to_the_centre": [{"ligand": "Me", "count": 3, "distances_Å": {"Si–C": 1.879}, "bond_order": 0.93, "relaxed_force_constant_N_per_m": 273, "ligand's_intrinsic_charge_e": -0.28}], "angles_degrees": {"C–Si–C": [110]}, "centre's_charge_e": {"intrinsic": 0.85, "Bader": 2.1}, "centre's_intrinsic_spin_population": 0.89, "dipole_moment_D": 0.73, "highest_filled_level_eV": -5.2, "orbital_gap_eV": 3.71, "zero_point_energy_kJ_per_mol": 287.4, "entropy_at_298_K_J_per_mol_K": 337, "strongest_harmonic_infrared_bands_[cm⁻¹,km/mol]": [[725, 30], [860, 192], [1261, 46], [3029, 30], [3112, 22]], "atoms_Å": "Si 0.000 0.000 0.000; C 0.054 0.152 1.872; H -0.564 -0.611 2.349; H 1.072 0.048 2.250; H -0.323 1.133 2.182; C 1.090 1.308 -0.794; H 0.731 2.309 -0.529; H 1.080 1.225 -1.882; H 2.124 1.222 -0.457; C -1.767 0.159 -0.618; H -2.412 -0.603 -0.177; H -2.173 1.140 -0.350; H -1.819 0.059 -1.704"}}, {"species": "SiH3", "name": "silyl radical", "formula": "H3Si", "smiles": "[SiH3]", "spin": "doublet", "⟨S²⟩_in_ωB97M-V": 0.751}], "run_times": ["search over shapes, conformers and spins, with the learned potential OrbMol-v2, 3 runs (4 to 17 atoms): 11 to 27 s each on 4 vCPUs (AMD EPYC).", "PBE0-D3(BJ) relaxations and vibrations, in the DFT code (17 atoms): 41 s on 8 vCPUs (AMD EPYC).", "single points in four functionals, with PBE0's charges and bond orders, in the DFT code (17 atoms): 58 s on 8 vCPUs (AMD EPYC).", "PBE0-D3(BJ) relaxations and vibrations, in the DFT code, 2 runs (4 to 13 atoms): 9 to 30 s each on 4 vCPUs (AMD EPYC).", "single points in four functionals, with PBE0's charges and bond orders, in the DFT code, 2 runs (4 to 13 atoms): 11 to 47 s each on 4 vCPUs (AMD EPYC).", "CCSD(T) in a triple-zeta basis, and MP2 in a quadruple-zeta one, in the DFT code, 2 runs (13 to 17 atoms): 43 to 77 s each on 16 vCPUs (AMD EPYC).", "CCSD(T) in a triple-zeta basis, and MP2 in a quadruple-zeta one, in the DFT code (4 atoms): 4 s on 4 vCPUs (AMD EPYC).", "PBE0-D3(BJ) single points of the two unrelaxed fragments, in the DFT code (13 atoms): 8 s on 4 vCPUs (AMD EPYC)."]}